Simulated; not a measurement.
{"formula": "Y2Sc6O", "space_group": "I4/mmm", "property": "magnetic ground state among collinear orders", "method": {"name": "r²SCAN", "program": "dft", "known_error": "On metals with no moment on V to Ni or in an f shell in our tests, it told rightly whether a magnet has a net moment or is an antiferromagnet in 4 of 7, gave moments to 7 of 18 that have no magnetic order, and made weak magnets' moments several times too large. Its competing phases and elements may have used one too. Put on one zero, their energies agreed within 0.13 meV per atom in nine of ten, but about one magnetic run in fifty ended in another state."}, "notes": ["The moments are spins alone, and a site's is that within a sphere whose radius is about 0.4 of its atom's shortest bond.", "A label such as Sc1 counts that element's sites, in the structure's order.", "r²SCAN can give a metal moments that are too large, or that the real one lacks, and can choose the wrong order."], "caution": "Some of these results are doubtful; see the notes after them.", "structure": {"cell": {"a": 7.313, "c": 8.018}, "sites": [["Y", "4d", 0, 0.5, 0.25], ["Sc", "4e", 0, 0, 0.2865], ["Sc", "8h", 0.2158, 0.2158, 0], ["O", "2a", 0, 0, 0]], "relaxed_in": "r²SCAN", "starting_structure": "a calculated one from the Alexandria database"}, "values": {"magnetic_order": "antiferromagnetic", "kind_of_order_is_decided_in_this_method": false, "net_moment_μB_per_formula_unit": 0.0, "site_moments_μB": {"Y": [0.28, -0.28], "Sc1": [0.07, -0.07]}, "list_of_orders": [{"order": "parallel spins (0.1 μB on Y)", "energy_meV_per_magnetic_atom": 0}, {"order": "spins opposed in 1/4 of the Sc–Y pairs at 3.35 Å, none of the Sc–Sc pairs at 4.50 Å and half of the Y–Y pairs at 4.74 Å (0.1 μB on Y and 0.2 μB on Sc)", "energy_meV_per_magnetic_atom": 14.2}, {"order": "spins opposed in half of the Y–Y pairs at 4.74 Å", "energy_meV_per_magnetic_atom": 28}, {"order": "spins opposed in none of the Sc–Y pairs at 3.35 Å, all of the Sc–Sc pairs at 4.50 Å and 1/3 of the Y–Y pairs at 4.74 Å (0.4 μB on Y)", "energy_meV_per_magnetic_atom": 32}]}, "ground_state": {"method": "r²SCAN", "program": "dft", "energy_above_hull_meV_per_atom": 112}, "notes_on_the_results": {"notes": ["By their coarse meshes of k-points, the list's energies can be several meV off.", "The crystal's relaxation began in space group Fm-3m with 9 atoms in the primitive cell, and didn't keep that symmetry.", "The magnetic order is undecided, since a start with parallel spins from this structure ends lower. The values are for the lowest order that the search found. Spins are opposed in all of the Y–Y pairs at 4.01 Å and in none at 5.17 Å. The spins form alternating (001) layers, 4.0 Å apart. In the usual cubic axes of the undistorted crystal, they are (100) layers.", "This is the lowest state, but for one that is told of below, found from 22 collinear starts. The list's distances and energies, per Y, are from rougher runs with fewer k-points, on the structure relaxed from parallel spins. The order that ends lowest has 1/3 of Y–Y at 4.74 Å opposed. With the two compared states relaxed and with the full k-points, this state lies 117 meV per Y below parallel spins. The list leaves out the state without moments, which lies at +86.", "This order ends lower than any in the list, after a relaxation that strains the crystal by up to 16.7% and shifts atoms by up to 0.46 Å.", "A start with parallel spins that is relaxed from this order's structure ends 96 meV per Y below it, whether or not its spins stayed parallel, which leaves the order in doubt. So the larger difference holds a change of structure, and isn't only a coupling of the spins."]}}